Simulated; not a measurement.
{"defect": "a vacancy of Al", "place": "3.5 Å into the Al₀.₂₅Ga₀.₇₅N from interface 2, the N face, (000-1), of GaN against Al₀.₂₅Ga₀.₇₅N", "stack": "Al₀.₂₅Ga₀.₇₅N on GaN(0001)", "series": ["the Al vacancy in a stack of Al₀.₂₅Ga₀.₇₅N on GaN(0001), by its depth at interface 2, the N face, (000-1), of GaN against Al₀.₂₅Ga₀.₇₅N"], "model": "The clean cell has 320 atoms and is 12.7 × 11.0 Å in the plane. It repeats 13 Å of GaN and 13 Å of Al₀.₂₅Ga₀.₇₅N, with no vacuum. The cell is a coherent (0001) superlattice of 13 Å of GaN and 13 Å of Al₀.₂₅Ga₀.₇₅N, with GaN's r²SCAN lattice constant in the plane (a = 3.184 Å). The Al₀.₂₅Ga₀.₇₅N is stretched by 0.7%. An alloy is ordered, so that each site's four neighbours have their sublattice's mean composition, and its band edges differ somewhat from a random one's. The stack has no carriers to screen its interfaces' polarisation charges, so each layer has a field, and there is no electron gas. It was built from the ideal lattices, and r²SCAN relaxed its atoms and its period.", "method": "Plane-wave PAW DFT in our DFT code, with waves that fade out about a cutoff of 510 eV and end at 561, the one k-point (¼, ¼, ¼) and 0.01 eV of Gaussian smearing. The meta-GGA r²SCAN and the screened hybrid HSE06 each relaxed all the atoms, at a fixed lattice. The learned potential PET-MAD, which knows no charge, relaxed 78 starts near this site and proposed 32 forms. Rough neutral single points, and then the relaxed states' orbitals, suggested which charges could be stable with the Fermi level between about -0.2 and 3.5 eV on HSE06's scale below. No charge past ±4 was tried, nor past ±2 in a cell that differs from the clean one only by an O atom or an added H. r²SCAN relaxed the likeliest forms, and some that were built by rule, with the charge +4, +3, +2, +1, 0, −1, −2 or −3. In each charge that it held, it also relaxed any new form among the lowest two that another learned potential found from those forms and 32 or more distortions. That search had two rounds, whose starts and forms are counted together, repeats included. The second had more and other distortions, and handed up to twice as many forms to r²SCAN. HSE06 relaxed the lowest of them and further starts, with the charge +4, +3, +2, +1, 0, −1, −2 or −3. Each charge's lowest state was then solved again, in every functional, with a free spin and a search for lower electronic states. A charge counts only if it stays at the defect. Its periodic images are removed by this study's own solution of Komsa and Pasquarello's model, with a Gaussian charge and a fitted dipole between layers of calculated permittivity, lined up at the far atoms. As a check, HSE06 relaxed each state again in a cell of twice the area, without that search. A layer's band edges are calculated apart, in the same functional on a k-mesh, and lined up by the potential at its inner atoms. They are the bulk material's, and lack a thin layer's confinement, though a monolayer's are those of the lone sheet. A crystal's have r²SCAN's shift from spin–orbit coupling, which nothing else has, and a glass's lie in the tails of its bands. No energy has vibrations or temperature.", "known_errors": "Against 10 measured levels of dangling bonds at Si and SiC under SiO₂, HSE06 was 0.58 eV off on average (28% of the gap). That failed our check, as it did no better between like cases than predicting no change. On Si its +1/0 levels were on average 0.31 eV too low (28%), and its 0/−1 levels 0.13 eV too high (12%). On SiC those of a C adatom over a second-layer C, which may not be the measured centre, were 2.01 eV too high (62%). Against 46 measured levels of main-group defects in bulk crystals, placed in the middle of such stacks' channels, HSE06 gave a value for 43, and was 0.13 eV off on average (7% of the gap). That missed our marks, but beat predicting no change between like cases. Against 24 measured levels of transition metals placed likewise, HSE06 was 0.18 eV off on average (13% of the gap). That passed our check. Against 7 measured valence offsets of heterojunctions, HSE06 was 0.12 eV off on average (23% of their size). That missed our marks, but beat predicting no change between like cases. HSE06's isotropic hyperfine couplings were a median of 22% from 9 measured ones. That missed our marks, but beat predicting no change between like cases. A 4×4 k-mesh moved r²SCAN's formation energies of seven defects by up to 0.03 eV (about 1%) in a stack on Si that is 12 Å wide, and a Si vacancy's by 0.18 eV (about 5%) in one of 11 Å. The search for forms had one round unless the method says two, and it can miss a lower one, above all in a glass. After one round, a harder search put some charge over 0.1 eV lower in r²SCAN in 18 of 70 random defects, by 0.55 eV on average (19% of those formation energies) and up to 1.3. After two, a third round did so in 8 of 50 others, by 0.47 eV on average (23% of those formation energies) and up to 1.0. A state with fewer than two unpaired electrons had our DFT code's light search for lower electronic states, and its standard one lowered none of 180 such states. In 139 defects, VASP's r²SCAN levels on the same structures differed by 0.02 eV on average (0.8% of the first layer's HSE06 gap).", "notes": ["In HSE06's charge +4, +3 and +2 a neighbouring N has moved into the vacant site and left its own, which makes another defect. So a level between such a charge and another joins two different defects.", "HSE06's charge +1 has opposed spins, and is a broken-symmetry state."], "conventions": "Edges, levels and orbitals count from each functional's own valence edge of GaN, where that layer comes nearest to the defect. A formation energy has the Fermi level there, and exchanges atoms with fcc Al. A solid element has its r²SCAN structure, a dense k-mesh, and no spin unless it's Cr, Mn, Fe, Co or Ni. A hybrid's energy for a metal is a doubtful zero, as the program often warned there of an unstable state, and its search lowered Co and Ni by 0.1 to 0.3 eV an atom. Atoms keep their numbers in the clean stack. The near atoms' places count from the defect's centre, with z across the layers. Each is at its periodic image nearest that, so a bond may cross the cell's edge. An IAO charge is an atom's charge in our DFT code's intrinsic atomic orbitals. A distortion includes any shift of whole layers against each other, which so small a cell can exaggerate.", "the_site_in_the_clean_stack_in_HSE06": {"atoms": [{"atom": "Al274", "bonds_angstrom": ["N 1.894", "N 1.899", "N 1.899", "N 1.899"], "bond_angles_degrees": [108.5, 108.5, 108.6, 110.4, 110.4, 110.4], "iao_charge": 1.08}], "distances_between_its_neighbours_angstrom": [3.08, 3.08, 3.08, 3.12, 3.12, 3.12]}, "band_edges_eV": {"HSE06": {"GaN": {"valence": 0.0, "conduction": 3.21}, "Al₀.₂₅Ga₀.₇₅N": {"valence": -0.24, "conduction": 3.47}}, "HISS": {"GaN": {"valence": 0.0, "conduction": 4.06}, "Al₀.₂₅Ga₀.₇₅N": {"valence": -0.27, "conduction": 4.32}}, "TASK": {"GaN": {"valence": 0.0, "conduction": 3.11}, "Al₀.₂₅Ga₀.₇₅N": {"valence": -0.25, "conduction": 3.42}}, "r²SCAN": {"GaN": {"valence": 0.0, "conduction": 2.36}, "Al₀.₂₅Ga₀.₇₅N": {"valence": -0.24, "conduction": 2.66}}, "G₀W₀ from HSE06, in the bulk crystal, on HSE06's scale, with no like correction to the defect's levels": {"known_error": "G₀W₀'s edges aren't shown to be better than the hybrids'. It has no vertex terms or vibrations, its gap of Si is 1.41 eV, or 26% over the 1.12 measured at room temperature, and a start from r²SCAN made seven crystals' gaps 6 to 15% narrower.", "GaN": {"valence": -0.8, "conduction": 3.11}, "Al₀.₂₅Ga₀.₇₅N": {"valence": -1.07, "conduction": 3.41}}}, "lowest held charges as the Fermi level rises through the gap of GaN": {"HSE06": ["+4", "+3", "0", "−1", "−2", "−3"], "HISS": ["+4", "+3", "+1", "0", "−1", "−2", "−3"], "TASK": ["+3", "0", "−1", "−2", "−3"], "r²SCAN": ["+3", "0", "−1", "−2", "−3"]}, "charge_transition_levels": [{"charges": "+4/+3", "eV": {"HSE06": 0.01, "HISS": 0.44, "TASK": -0.53, "r²SCAN": -0.49}, "against GaN": {"in the gap": ["HSE06", "HISS"], "under the valence edge": ["TASK", "r²SCAN"]}, "in_HSE06": {"both_charges_can_be_the_lowest": true, "mass_weighted_distortion_angstrom_root_u": 2.1, "from the edges of GaN, eV": {"over_valence": 0.01, "under_conduction": 3.2}, "from the edges of Al₀.₂₅Ga₀.₇₅N, eV": {"over_valence": 0.26, "under_conduction": 3.46}, "at the fixed atoms of charge +4": {"vertical_level_eV": 0.72, "relaxation_energy_eV": 0.7}, "eV in a cell of twice the area": 0.02}}, {"charges": "+3/+2", "eV": {"HSE06": 0.87, "HISS": 1.49, "TASK": 0.59, "r²SCAN": 0.31}, "against GaN": {"in the gap": ["HSE06", "HISS", "TASK", "r²SCAN"]}, "in_HSE06": {"both_charges_can_be_the_lowest": false, "mass_weighted_distortion_angstrom_root_u": 13.7, "note": "The two charges differ in their bonds, so the distortion and any relaxation energy include that rebonding, which may have a barrier.", "from the edges of GaN, eV": {"over_valence": 0.87, "under_conduction": 2.35}, "from the edges of Al₀.₂₅Ga₀.₇₅N, eV": {"over_valence": 1.11, "under_conduction": 2.61}, "at the fixed atoms of charge +3": {"vertical_level_eV": 2.03, "relaxation_energy_eV": 1.17}, "at the fixed atoms of charge +2": {"vertical_level_eV": -0.3, "relaxation_energy_eV": 1.17}, "eV in a cell of twice the area": 0.8}}, {"charges": "+3/0", "eV": {"HSE06": 0.83, "HISS": 1.07, "TASK": 0.08, "r²SCAN": 0.09}, "against GaN": {"in the gap": ["HSE06", "HISS", "TASK", "r²SCAN"]}, "in_HSE06": {"both_charges_can_be_the_lowest": true, "mass_weighted_distortion_angstrom_root_u": 11.5, "note": "The two charges differ in their bonds, so the distortion and any relaxation energy include that rebonding, which may have a barrier.", "from the edges of GaN, eV": {"over_valence": 0.83, "under_conduction": 2.38}, "from the edges of Al₀.₂₅Ga₀.₇₅N, eV": {"over_valence": 1.07, "under_conduction": 2.64}, "eV in a cell of twice the area": 0.8}}, {"charges": "+2/+1", "eV": {"HSE06": 0.96, "HISS": 0.33, "TASK": -0.33, "r²SCAN": -0.04}, "against GaN": {"in the gap": ["HSE06", "HISS"], "under the valence edge": ["TASK", "r²SCAN"]}, "in_HSE06": {"both_charges_can_be_the_lowest": false, "mass_weighted_distortion_angstrom_root_u": 12.0, "note": "The two charges differ in their bonds, so the distortion and any relaxation energy include that rebonding, which may have a barrier.", "from the edges of GaN, eV": {"over_valence": 0.96, "under_conduction": 2.25}, "from the edges of Al₀.₂₅Ga₀.₇₅N, eV": {"over_valence": 1.21, "under_conduction": 2.51}, "at the fixed atoms of charge +2": {"vertical_level_eV": 1.97, "relaxation_energy_eV": 1.01}, "eV in a cell of twice the area": 0.93}}, {"charges": "+1/0", "eV": {"HSE06": 0.66, "HISS": 1.39, "TASK": -0.01, "r²SCAN": -0.01}, "against GaN": {"in the gap": ["HSE06", "HISS"], "under the valence edge": ["TASK", "r²SCAN"]}, "in_HSE06": {"both_charges_can_be_the_lowest": false, "mass_weighted_distortion_angstrom_root_u": 1.6, "from the edges of GaN, eV": {"over_valence": 0.66, "under_conduction": 2.55}, "from the edges of Al₀.₂₅Ga₀.₇₅N, eV": {"over_valence": 0.9, "under_conduction": 2.81}, "at the fixed atoms of charge +1": {"vertical_level_eV": 1.02, "relaxation_energy_eV": 0.36}, "at the fixed atoms of charge 0": {"vertical_level_eV": 0.31, "relaxation_energy_eV": 0.35}, "eV in a cell of twice the area": 0.67}}, {"charges": "0/−1", "eV": {"HSE06": 1.37, "HISS": 1.63, "TASK": 0.87, "r²SCAN": 0.92}, "against GaN": {"in the gap": ["HSE06", "HISS", "TASK", "r²SCAN"]}, "in_HSE06": {"both_charges_can_be_the_lowest": true, "mass_weighted_distortion_angstrom_root_u": 2.1, "from the edges of GaN, eV": {"over_valence": 1.37, "under_conduction": 1.84}, "from the edges of Al₀.₂₅Ga₀.₇₅N, eV": {"over_valence": 1.62, "under_conduction": 2.1}, "at the fixed atoms of charge 0": {"vertical_level_eV": 1.96, "relaxation_energy_eV": 0.59}, "at the fixed atoms of charge −1": {"vertical_level_eV": 0.86, "relaxation_energy_eV": 0.52}, "eV in a cell of twice the area": 1.37}}, {"charges": "−1/−2", "eV": {"HSE06": 1.76, "HISS": 2.19, "TASK": 1.28, "r²SCAN": 1.31}, "against GaN": {"in the gap": ["HSE06", "HISS", "TASK", "r²SCAN"]}, "in_HSE06": {"both_charges_can_be_the_lowest": true, "mass_weighted_distortion_angstrom_root_u": 1.7, "from the edges of GaN, eV": {"over_valence": 1.76, "under_conduction": 1.45}, "from the edges of Al₀.₂₅Ga₀.₇₅N, eV": {"over_valence": 2.01, "under_conduction": 1.71}, "at the fixed atoms of charge −1": {"vertical_level_eV": 2.35, "relaxation_energy_eV": 0.59}, "at the fixed atoms of charge −2": {"vertical_level_eV": 1.25, "relaxation_energy_eV": 0.51}, "eV in a cell of twice the area": 1.8}}, {"charges": "−2/−3", "eV": {"HSE06": 2.16, "HISS": 2.63, "TASK": 1.67, "r²SCAN": 1.68}, "against GaN": {"in the gap": ["HSE06", "HISS", "TASK", "r²SCAN"]}, "in_HSE06": {"both_charges_can_be_the_lowest": true, "mass_weighted_distortion_angstrom_root_u": 1.8, "from the edges of GaN, eV": {"over_valence": 2.16, "under_conduction": 1.05}, "from the edges of Al₀.₂₅Ga₀.₇₅N, eV": {"over_valence": 2.4, "under_conduction": 1.31}, "at the fixed atoms of charge −2": {"vertical_level_eV": 2.87, "relaxation_energy_eV": 0.71}, "at the fixed atoms of charge −3": {"vertical_level_eV": 1.6, "relaxation_energy_eV": 0.56}, "eV in a cell of twice the area": 2.14}}], "U = E(q+1) + E(q−1) − 2E(q), in eV, by q": {"+3": {"HSE06": 0.85, "HISS": 1.05, "TASK": 1.12, "r²SCAN": 0.8}, "+2": {"HSE06": 0.1, "HISS": -1.16, "TASK": -0.92, "r²SCAN": -0.35}, "+1": {"HSE06": -0.3, "HISS": 1.07, "TASK": 0.33, "r²SCAN": 0.03}, "0": {"HSE06": 0.71, "HISS": 0.24, "TASK": 0.88, "r²SCAN": 0.93}, "−1": {"HSE06": 0.39, "HISS": 0.56, "TASK": 0.4, "r²SCAN": 0.39}, "−2": {"HSE06": 0.4, "HISS": 0.44, "TASK": 0.4, "r²SCAN": 0.38}}, "charge_states": [{"charge": "+4", "formation_energy_eV": {"HSE06": 7.21, "HISS": 6.44, "r²SCAN": 9.59}, "in_HSE06": {"net_spin_moment_mu_B": 1, "atoms": [{"atom": "N290", "bonds_angstrom": {"N266": 1.261, "Ga310": 2.029, "Ga314": 2.139}, "bond_angles_degrees": [107.7, 118.4, 119.1], "iao_charge": -0.36, "iao_charge_in_the_clean_stack": -0.91}, {"atom": "N262", "bonds_angstrom": {"N266": 1.386, "Ga287": 2.065, "Ga282": 2.077, "Ga246": 2.124}, "bond_angles_degrees": [99.0, 101.9, 102.4, 107.5, 119.8, 123.8], "iao_charge": -0.51, "iao_charge_in_the_clean_stack": -0.91}, {"atom": "N270", "bonds_angstrom": {"Ga281": 1.919, "Ga279": 1.927, "Ga254": 1.951}, "bond_angles_degrees": [114.0, 114.9, 117.6], "iao_charge": -0.58, "iao_charge_in_the_clean_stack": -0.91}, {"atom": "N266", "bonds_angstrom": {"N290": 1.261, "N262": 1.386}, "bond_angles_degrees": [120.4], "iao_charge": 0.07, "iao_charge_in_the_clean_stack": -0.91}, {"atom": "Ga250", "bonds_angstrom": {"N226": 1.874, "N237": 1.874, "N230": 1.878}, "bond_angles_degrees": [118.3, 118.8, 122.1], "iao_charge": 0.9, "iao_charge_in_the_clean_stack": 0.85}, {"atom": "Ga278", "bonds_angstrom": {"N258": 1.86, "N272": 1.871, "N294": 1.874}, "bond_angles_degrees": [116.7, 117.0, 119.4], "iao_charge": 0.9, "iao_charge_in_the_clean_stack": 0.85}, {"atom": "Ga285", "bonds_angstrom": {"N257": 1.858, "N263": 1.869, "N301": 1.876}, "bond_angles_degrees": [117.0, 117.3, 119.7], "iao_charge": 0.91, "iao_charge_in_the_clean_stack": 0.85}, {"atom": "Ga318", "bonds_angstrom": {"N14": 1.868, "N295": 1.878, "N297": 1.882}, "bond_angles_degrees": [115.4, 115.5, 121.2], "iao_charge": 0.9, "iao_charge_in_the_clean_stack": 0.85}], "distances_across_the_defect_angstrom": {"N290–N266": 1.26, "N262–N266": 1.39, "N290–N262": 2.3, "N270–N266": 2.88, "N262–N270": 3.32, "N290–N270": 3.34}, "new_bonds_angstrom": {"N262–N266": 1.39, "N266–N290": 1.26}, "broken_bonds_angstrom": {"Ga250–N266": 3.78, "N266–Ga278": 3.12, "N266–Ga285": 3.82, "N290–Ga318": 2.86}, "largest_move_of_a_host_atom_angstrom": {"within 5 Å": 1.97, "beyond": 0.12}, "hirshfeld_spins": {"N270": 0.76}, "hyperfine_couplings_MHz": [{"atom": "Ga281", "isotope": "Ga-69", "isotropic": -114.7, "principal_values": [-116.8, -114.9, -112.5]}, {"atom": "N270", "isotope": "N-14", "isotropic": 33.7, "principal_values": [-5.7, -5.6, 112.4]}, {"atom": "Ga279", "isotope": "Ga-69", "isotropic": -110.0, "principal_values": [-112.1, -110.2, -107.6]}, {"atom": "Ga254", "isotope": "Ga-69", "isotropic": -99.2, "principal_values": [-105.5, -100.9, -91.3]}], "localised_orbitals": [{"eV": 0.63, "spin": "down", "filling": 0.0, "share_on_the_near_atoms": 0.84, "largest_shares": {"N270": 0.65}}, {"eV": 1.46, "spin": "up", "filling": 0.0, "share_on_the_near_atoms": 0.78, "largest_shares": {"N266": 0.28, "N290": 0.19, "Ga278": 0.07, "N262": 0.07}}, {"eV": 1.49, "spin": "down", "filling": 0.0, "share_on_the_near_atoms": 0.77, "largest_shares": {"N266": 0.26, "N290": 0.17, "Ga278": 0.08, "N262": 0.06}}], "included_correction_for_periodic_images_eV": 1.4, "near_atoms_angstrom": {"N266": [0.63, -0.12, 0.19], "N290": [0.46, -0.06, 1.44], "N262": [1.47, 0.79, -0.43], "N270": [-1.83, 1.05, -0.72], "Ga246": [1.54, 0.86, -2.56], "Ga314": [0.04, -1.88, 2.49], "Ga287": [1.56, 2.8, 0.06], "N226": [-0.03, 0.01, -3.25], "Ga254": [-1.63, 0.92, -2.66], "Ga279": [-1.6, 2.83, 0.0], "Ga281": [-3.25, -0.02, 0.0], "Ga310": [1.75, 1.02, 2.57], "Ga282": [3.3, -0.06, 0.05], "Ga318": [-1.86, 1.1, 2.66], "Ga285": [-1.93, -2.94, 0.08], "Ga278": [1.94, -2.95, 0.1], "Ga250": [-0.02, -1.86, -3.1], "N301": [-1.61, -2.71, 1.92], "N297": [-3.17, -0.03, 1.94], "N295": [-1.54, 2.81, 1.94], "N257": [-3.2, -1.83, -0.7], "N294": [1.67, -2.75, 1.94], "N258": [3.22, -1.84, -0.69], "N230": [1.63, -2.76, -3.16], "N237": [-1.66, -2.77, -3.18], "N14": [-1.58, 0.94, 4.5], "N263": [-1.62, -4.64, -0.63], "N272": [1.63, -4.65, -0.62]}}, "change of HSE06's formation energy in a cell of twice the area, eV": 0.08}, {"charge": "+3", "formation_energy_eV": {"HSE06": 7.23, "HISS": 6.88, "r²SCAN": 9.1}, "in_HSE06": {"net_spin_moment_mu_B": 0, "atoms": [{"atom": "N290", "bonds_angstrom": {"N266": 1.26, "Ga310": 2.014, "Ga314": 2.102}, "bond_angles_degrees": [109.2, 117.6, 118.9], "iao_charge": -0.36, "iao_charge_in_the_clean_stack": -0.91}, {"atom": "N262", "bonds_angstrom": {"N266": 1.394, "Ga282": 2.051, "Ga287": 2.061, "Ga246": 2.121}, "bond_angles_degrees": [98.1, 101.3, 103.1, 108.5, 119.4, 124.2], "iao_charge": -0.51, "iao_charge_in_the_clean_stack": -0.91}, {"atom": "N270", "bonds_angstrom": {"Ga281": 1.852, "Ga279": 1.86, "Ga254": 1.872}, "bond_angles_degrees": [109.9, 110.7, 113.5], "iao_charge": -0.93, "iao_charge_in_the_clean_stack": -0.91}, {"atom": "N266", "bonds_angstrom": {"N290": 1.26, "N262": 1.394}, "bond_angles_degrees": [120.0], "iao_charge": 0.1, "iao_charge_in_the_clean_stack": -0.91}, {"atom": "Ga250", "bonds_angstrom": {"N226": 1.866, "N237": 1.877, "N230": 1.885}, "bond_angles_degrees": [118.4, 119.0, 121.2], "iao_charge": 0.9, "iao_charge_in_the_clean_stack": 0.85}, {"atom": "Ga278", "bonds_angstrom": {"N258": 1.861, "N272": 1.873, "N294": 1.876}, "bond_angles_degrees": [116.2, 116.9, 119.2], "iao_charge": 0.89, "iao_charge_in_the_clean_stack": 0.85}, {"atom": "Ga285", "bonds_angstrom": {"N257": 1.854, "N263": 1.873, "N301": 1.881}, "bond_angles_degrees": [116.1, 117.6, 119.8], "iao_charge": 0.91, "iao_charge_in_the_clean_stack": 0.85}, {"atom": "Ga318", "bonds_angstrom": {"N295": 1.873, "N297": 1.877, "N14": 1.884}, "bond_angles_degrees": [114.5, 114.7, 121.9], "iao_charge": 0.91, "iao_charge_in_the_clean_stack": 0.85}], "distances_across_the_defect_angstrom": {"N290–N266": 1.26, "N262–N266": 1.39, "N290–N262": 2.3, "N270–N266": 2.76, "N262–N270": 3.2, "N290–N270": 3.22}, "new_bonds_angstrom": {"N262–N266": 1.39, "N266–N290": 1.26}, "broken_bonds_angstrom": {"Ga250–N266": 3.75, "N266–Ga278": 3.06, "N266–Ga285": 3.8, "N290–Ga318": 2.87}, "largest_move_of_a_host_atom_angstrom": {"within 5 Å": 1.95, "beyond": 0.11}, "localised_orbitals": [{"eV": -0.49, "spin": "both", "filling": 1.0, "share_on_the_near_atoms": 0.6, "largest_shares": {"N270": 0.47}}, {"eV": 1.86, "spin": "both", "filling": 0.0, "share_on_the_near_atoms": 0.75, "largest_shares": {"N266": 0.25, "N290": 0.16, "Ga278": 0.1, "N262": 0.05}}, {"eV": 2.18, "spin": "both", "filling": 0.0, "share_on_the_near_atoms": 0.65, "largest_shares": {"Ga285": 0.16, "N266": 0.14, "Ga278": 0.09, "Ga250": 0.07}}], "included_correction_for_periodic_images_eV": 0.75, "near_atoms_angstrom": {"N266": [0.67, -0.16, 0.21], "N290": [0.48, -0.09, 1.46], "N262": [1.49, 0.78, -0.42], "N270": [-1.7, 0.98, -0.66], "Ga246": [1.53, 0.85, -2.54], "Ga314": [0.04, -1.87, 2.48], "Ga254": [-1.64, 0.92, -2.53], "Ga279": [-1.62, 2.73, -0.04], "Ga281": [-3.17, 0.04, -0.04], "Ga287": [1.54, 2.78, 0.06], "N226": [-0.04, 0.01, -3.25], "Ga310": [1.75, 1.02, 2.57], "Ga282": [3.3, -0.06, 0.05], "Ga318": [-1.85, 1.1, 2.63], "Ga285": [-1.93, -2.92, 0.07], "Ga278": [1.93, -2.94, 0.1], "Ga250": [-0.02, -1.84, -3.06], "N301": [-1.61, -2.71, 1.91], "N297": [-3.18, -0.03, 1.94], "N295": [-1.55, 2.81, 1.94], "N257": [-3.21, -1.82, -0.7], "N294": [1.68, -2.76, 1.95], "N258": [3.22, -1.85, -0.68], "N230": [1.62, -2.76, -3.16], "N237": [-1.66, -2.77, -3.18], "N14": [-1.58, 0.94, 4.49], "N263": [-1.62, -4.63, -0.63], "N272": [1.62, -4.64, -0.62]}}, "change of HSE06's formation energy in a cell of twice the area, eV": 0.08, "higher_forms_without_the_electronic_search": {"HSE06": [{"eV_higher": 0.11, "net_spin_moment_mu_B": 0, "new_bonds_angstrom": {"N262–N266": 1.54, "N266–N270": 1.54, "N266–N290": 1.53}, "broken_bonds_angstrom": {"Ga250–N266": 3.74, "N266–Ga278": 3.66, "N266–Ga285": 3.66}}], "r²SCAN": [{"eV_higher": 0.16, "net_spin_moment_mu_B": 0, "new_bonds_angstrom": {"N262–N266": 1.57, "N266–N270": 1.57, "N266–N290": 1.56}, "broken_bonds_angstrom": {"Ga250–N266": 3.69, "N266–Ga278": 3.62, "N266–Ga285": 3.62}}, {"eV_higher": 0.26, "net_spin_moment_mu_B": 0, "new_bonds_angstrom": {"N262–N270": 1.4, "N266–N270": 1.4, "N270–N290": 1.31}, "broken_bonds_angstrom": {"Ga254–N270": 3.75, "N270–Ga279": 3.74, "N270–Ga281": 3.72, "N290–Ga318": 2.73}}, {"eV_higher": 0.32, "net_spin_moment_mu_B": 0, "new_bonds_angstrom": {"N262–N266": 1.4, "N266–N270": 1.4, "N266–N290": 1.31}, "broken_bonds_angstrom": {"Ga250–N266": 3.73, "N266–Ga278": 3.71, "N266–Ga285": 3.71, "N290–Ga314": 2.71}}]}}, {"charge": "+2", "formation_energy_eV": {"HSE06": 8.09, "HISS": 8.37, "r²SCAN": 9.41}, "in_HSE06": {"net_spin_moment_mu_B": 1, "atoms": [{"atom": "N290", "bonds_angstrom": {"N270": 1.415, "Ga314": 2.054, "Ga310": 2.057, "Ga318": 2.267}, "bond_angles_degrees": [98.8, 99.1, 104.5, 113.0, 113.0, 125.6], "iao_charge": -0.53, "iao_charge_in_the_clean_stack": -0.91}, {"atom": "N262", "bonds_angstrom": {"N270": 1.434, "Ga282": 2.06, "Ga246": 2.13, "Ga287": 2.172}, "bond_angles_degrees": [96.0, 102.6, 103.7, 107.6, 122.0, 122.1], "iao_charge": -0.54, "iao_charge_in_the_clean_stack": -0.91}, {"atom": "N270", "bonds_angstrom": {"N290": 1.415, "N262": 1.434, "N266": 1.435}, "bond_angles_degrees": [117.9, 118.1, 118.8], "iao_charge": 0.27, "iao_charge_in_the_clean_stack": -0.91}, {"atom": "N266", "bonds_angstrom": {"N270": 1.435, "Ga278": 2.064, "Ga250": 2.13, "Ga285": 2.161}, "bond_angles_degrees": [96.0, 102.7, 103.4, 108.2, 121.8, 121.9], "iao_charge": -0.54, "iao_charge_in_the_clean_stack": -0.91}, {"atom": "Ga254", "bonds_angstrom": {"N231": 1.939, "N233": 1.939, "N226": 1.958}, "bond_angles_degrees": [106.9, 107.2, 113.8], "iao_charge": 0.68, "iao_charge_in_the_clean_stack": 0.85}, {"atom": "Ga279", "bonds_angstrom": {"N267": 1.946, "N259": 1.959, "N295": 1.968}, "bond_angles_degrees": [103.6, 108.5, 108.8], "iao_charge": 0.65, "iao_charge_in_the_clean_stack": 0.85}, {"atom": "Ga281", "bonds_angstrom": {"N261": 1.948, "N257": 1.957, "N297": 1.969}, "bond_angles_degrees": [103.6, 108.7, 109.4], "iao_charge": 0.65, "iao_charge_in_the_clean_stack": 0.85}], "distances_across_the_defect_angstrom": {"N290–N270": 1.41, "N262–N270": 1.43, "N270–N266": 1.43, "N290–N262": 2.44, "N290–N266": 2.44, "N262–N266": 2.47}, "new_bonds_angstrom": {"N262–N270": 1.43, "N266–N270": 1.43, "N270–N290": 1.41}, "broken_bonds_angstrom": {"Ga254–N270": 3.62, "N270–Ga279": 3.63, "N270–Ga281": 3.61}, "largest_move_of_a_host_atom_angstrom": {"within 5 Å": 2.41, "beyond": 0.06}, "hirshfeld_spins": {"N270": 0.42, "N290": 0.11, "N262": 0.09, "N266": 0.09}, "hyperfine_couplings_MHz": [{"atom": "N270", "isotope": "N-14", "isotropic": 66.5, "principal_values": [35.5, 35.5, 128.5]}, {"atom": "Ga278", "isotope": "Ga-69", "isotropic": 90.6, "principal_values": [78.3, 79.3, 114.2]}, {"atom": "Ga282", "isotope": "Ga-69", "isotropic": 86.2, "principal_values": [74.0, 75.1, 109.6]}, {"atom": "N290", "isotope": "N-14", "isotropic": 6.1, "principal_values": [-0.7, -0.2, 19.1]}], "localised_orbitals": [{"eV": -0.46, "spin": "down", "filling": 1.0, "share_on_the_near_atoms": 0.46, "largest_shares": {"Ga279": 0.14, "Ga281": 0.14, "Ga254": 0.12, "N231": 0.05}}, {"eV": -0.17, "spin": "up", "filling": 1.0, "share_on_the_near_atoms": 0.63, "largest_shares": {"N270": 0.18, "N290": 0.09, "N262": 0.07, "N266": 0.07}}, {"eV": 1.8, "spin": "down", "filling": 0.0, "share_on_the_near_atoms": 0.82, "largest_shares": {"N270": 0.36, "N290": 0.1, "N262": 0.09, "N266": 0.09}}], "included_correction_for_periodic_images_eV": 0.38, "near_atoms_angstrom": {"N270": [0.42, -0.25, 0.16], "N290": [0.18, -0.11, 1.55], "N262": [1.38, 0.62, -0.45], "N266": [0.16, -1.52, -0.45], "Ga246": [1.51, 0.87, -2.56], "Ga318": [-1.61, 0.93, 2.48], "Ga250": [0.0, -1.75, -2.56], "Ga285": [-1.61, -2.67, 0.04], "Ga287": [1.5, 2.74, 0.04], "Ga310": [1.68, 0.9, 2.52], "Ga314": [0.05, -1.91, 2.52], "Ga281": [-3.17, 0.1, -0.09], "Ga254": [-1.68, 0.97, -2.52], "Ga279": [-1.68, 2.7, -0.08], "N226": [-0.09, 0.05, -3.19], "Ga282": [3.25, -0.1, 0.04], "Ga278": [1.71, -2.8, 0.04], "N297": [-3.14, -0.04, 1.88], "N257": [-3.14, -1.76, -0.68], "N295": [-1.54, 2.75, 1.88], "N259": [-0.05, 3.63, -0.68], "N231": [-1.6, 2.8, -3.16], "N233": [-3.22, -0.01, -3.16], "N261": [-4.85, 0.93, -0.63], "N267": [-3.22, 3.76, -0.63]}}, "change of HSE06's formation energy in a cell of twice the area, eV": 0.02, "higher_forms_without_the_electronic_search": {"HSE06": [{"eV_higher": 0.14, "net_spin_moment_mu_B": 1, "new_bonds_angstrom": {"N262–N266": 1.44, "N266–N290": 1.42}, "broken_bonds_angstrom": {"Ga250–N266": 3.76, "N266–Ga278": 3.01, "N266–Ga285": 3.69}}], "r²SCAN": [{"eV_higher": 0.1, "net_spin_moment_mu_B": 1, "new_bonds_angstrom": {"N262–N266": 1.46, "N266–N290": 1.44}, "broken_bonds_angstrom": {"Ga250–N266": 3.71, "N266–Ga278": 3.0, "N266–Ga285": 3.66}}]}}, {"charge": "+1", "formation_energy_eV": {"HSE06": 9.05, "HISS": 8.7, "r²SCAN": 9.37}, "in_HSE06": {"net_spin_moment_mu_B": 0, "atoms": [{"atom": "N290", "bonds_angstrom": {"Ga310": 1.941, "Ga314": 1.941, "Ga318": 1.942}, "bond_angles_degrees": [115.7, 115.7, 115.8], "iao_charge": -0.58, "iao_charge_in_the_clean_stack": -0.91}, {"atom": "N262", "bonds_angstrom": {"Ga287": 1.936, "Ga282": 1.936, "Ga246": 1.95}, "bond_angles_degrees": [114.6, 114.6, 117.9], "iao_charge": -0.57, "iao_charge_in_the_clean_stack": -0.91}, {"atom": "N270", "bonds_angstrom": {"Ga281": 1.936, "Ga279": 1.937, "Ga254": 1.948}, "bond_angles_degrees": [114.6, 114.6, 117.9], "iao_charge": -0.57, "iao_charge_in_the_clean_stack": -0.91}, {"atom": "N266", "bonds_angstrom": {"Ga285": 1.936, "Ga278": 1.937, "Ga250": 1.95}, "bond_angles_degrees": [114.6, 114.6, 118.2], "iao_charge": -0.57, "iao_charge_in_the_clean_stack": -0.91}], "distances_across_the_defect_angstrom": {"N290–N262": 3.55, "N290–N266": 3.56, "N290–N270": 3.56, "N262–N270": 3.64, "N270–N266": 3.64, "N262–N266": 3.64}, "largest_move_of_a_host_atom_angstrom": {"within 5 Å": 0.32, "beyond": 0.03}, "hirshfeld_spins": {"N270": -0.76, "N262": 0.76, "N266": 0.76, "N290": -0.75}, "localised_orbitals": [{"eV": 1.23, "spin": "up", "filling": 0.0, "share_on_the_near_atoms": 0.81, "largest_shares": {"N270": 0.35, "N290": 0.34}}, {"eV": 1.25, "spin": "down", "filling": 0.0, "share_on_the_near_atoms": 0.83, "largest_shares": {"N266": 0.36, "N262": 0.34}}, {"eV": 1.69, "spin": "down", "filling": 0.0, "share_on_the_near_atoms": 0.83, "largest_shares": {"N262": 0.38, "N266": 0.36}}], "included_correction_for_periodic_images_eV": 0.09, "near_atoms_angstrom": {"N290": [0.0, 0.0, 2.17], "N262": [1.82, 1.05, -0.7], "N266": [0.0, -2.1, -0.7], "N270": [-1.82, 1.05, -0.7], "Ga318": [-1.64, 0.95, 2.58], "Ga314": [0.0, -1.9, 2.58], "Ga310": [1.64, 0.95, 2.58], "Ga250": [0.0, -1.84, -2.63], "Ga246": [1.59, 0.92, -2.63], "Ga254": [-1.6, 0.92, -2.63], "N226": [0.0, 0.0, -3.22], "Ga282": [3.24, -0.04, 0.02], "Ga281": [-3.24, -0.04, 0.02], "Ga278": [1.66, -2.79, 0.02], "Ga285": [-1.66, -2.79, 0.02], "Ga279": [-1.59, 2.83, 0.02], "Ga287": [1.59, 2.84, 0.02]}}, "change of HSE06's formation energy in a cell of twice the area, eV": -0.01, "higher_forms_without_the_electronic_search": {"HSE06": [{"eV_higher": 0.06, "net_spin_moment_mu_B": 4}], "r²SCAN": [{"eV_higher": 0.07, "net_spin_moment_mu_B": 4}, {"eV_higher": 0.45, "net_spin_moment_mu_B": 0, "new_bonds_angstrom": {"N262–N266": 1.56, "N262–N270": 1.56, "N262–N290": 1.56}, "broken_bonds_angstrom": {"Ga246–N262": 3.33, "N262–Ga282": 3.35, "N262–Ga287": 3.36}}, {"eV_higher": 0.51, "net_spin_moment_mu_B": 0, "new_bonds_angstrom": {"N262–N266": 1.57, "N266–N270": 1.57, "N266–N290": 1.56}, "broken_bonds_angstrom": {"Ga250–N266": 3.32, "N266–Ga278": 3.33, "N266–Ga285": 3.33}}, {"eV_higher": 0.54, "net_spin_moment_mu_B": 0, "new_bonds_angstrom": {"N270–N290": 1.18}, "broken_bonds_angstrom": {"N290–Ga310": 3.37, "N290–Ga314": 3.36, "N290–Ga318": 2.87}}, {"eV_higher": 0.75, "net_spin_moment_mu_B": 2, "new_bonds_angstrom": {"N262–N270": 1.43, "N262–N290": 1.42}, "broken_bonds_angstrom": {"Ga246–N262": 3.57, "N262–Ga282": 3.59, "N262–Ga287": 3.41}}, {"eV_higher": 0.85, "net_spin_moment_mu_B": 2, "new_bonds_angstrom": {"N262–N266": 1.45, "N266–N290": 1.44}, "broken_bonds_angstrom": {"Ga250–N266": 3.48, "N266–Ga278": 2.87, "N266–Ga285": 3.48}}, {"eV_higher": 1.42, "net_spin_moment_mu_B": 0}]}}, {"charge": "0", "formation_energy_eV": {"HSE06": 9.72, "HISS": 10.09, "r²SCAN": 9.36}, "in_HSE06": {"net_spin_moment_mu_B": 3, "atoms": [{"atom": "N290", "bonds_angstrom": {"Ga310": 1.915, "Ga318": 1.915, "Ga314": 1.915}, "bond_angles_degrees": [114.5, 114.5, 114.5], "iao_charge": -0.68, "iao_charge_in_the_clean_stack": -0.91}, {"atom": "N262", "bonds_angstrom": {"Ga282": 1.917, "Ga287": 1.918, "Ga246": 1.925}, "bond_angles_degrees": [113.7, 113.7, 117.1], "iao_charge": -0.65, "iao_charge_in_the_clean_stack": -0.91}, {"atom": "N270", "bonds_angstrom": {"Ga281": 1.916, "Ga279": 1.917, "Ga254": 1.924}, "bond_angles_degrees": [113.6, 113.7, 117.1], "iao_charge": -0.65, "iao_charge_in_the_clean_stack": -0.91}, {"atom": "N266", "bonds_angstrom": {"Ga278": 1.917, "Ga285": 1.917, "Ga250": 1.925}, "bond_angles_degrees": [113.7, 113.7, 117.2], "iao_charge": -0.65, "iao_charge_in_the_clean_stack": -0.91}], "distances_across_the_defect_angstrom": {"N290–N270": 3.44, "N290–N266": 3.44, "N290–N262": 3.44, "N262–N270": 3.54, "N270–N266": 3.54, "N262–N266": 3.54}, "largest_move_of_a_host_atom_angstrom": {"within 5 Å": 0.26, "beyond": 0.02}, "hirshfeld_spins": {"N262": 0.62, "N266": 0.62, "N270": 0.61, "N290": 0.56}, "hyperfine_couplings_MHz": [{"atom": "N262", "isotope": "N-14", "isotropic": 12.8, "principal_values": [1.9, 1.9, 34.6]}, {"atom": "N266", "isotope": "N-14", "isotropic": 12.8, "principal_values": [1.9, 1.9, 34.4]}, {"atom": "N270", "isotope": "N-14", "isotropic": 12.8, "principal_values": [2.0, 2.0, 34.3]}, {"atom": "N290", "isotope": "N-14", "isotropic": 13.5, "principal_values": [3.7, 3.7, 33.2]}], "localised_orbitals": [{"eV": 0.45, "spin": "down", "filling": 1.0, "share_on_the_near_atoms": 0.78, "largest_shares": {"N290": 0.2, "N270": 0.16, "N266": 0.16, "N262": 0.15}}, {"eV": 1.79, "spin": "down", "filling": 0.0, "share_on_the_near_atoms": 0.83, "largest_shares": {"N270": 0.28, "N262": 0.22, "N290": 0.14, "N266": 0.11}}, {"eV": 1.83, "spin": "down", "filling": 0.0, "share_on_the_near_atoms": 0.83, "largest_shares": {"N266": 0.39, "N290": 0.29}}, {"eV": 1.87, "spin": "down", "filling": 0.0, "share_on_the_near_atoms": 0.83, "largest_shares": {"N262": 0.33, "N270": 0.26, "N290": 0.08, "N266": 0.07}}], "included_correction_for_periodic_images_eV": 0.0, "near_atoms_angstrom": {"N290": [0.0, 0.0, 2.09], "N270": [-1.77, 1.02, -0.67], "N266": [0.0, -2.04, -0.67], "N262": [1.77, 1.03, -0.67], "Ga314": [0.0, -1.86, 2.55], "Ga318": [-1.61, 0.93, 2.55], "Ga310": [1.61, 0.93, 2.55], "Ga250": [0.0, -1.82, -2.59], "Ga254": [-1.58, 0.91, -2.59], "Ga246": [1.58, 0.91, -2.59], "Ga281": [-3.21, -0.03, 0.02], "Ga285": [-1.64, -2.76, 0.02], "Ga278": [1.64, -2.76, 0.02], "Ga282": [3.21, -0.03, 0.02], "Ga279": [-1.58, 2.8, 0.02], "Ga287": [1.58, 2.8, 0.02], "N226": [0.0, 0.0, -3.24]}}, "change of HSE06's formation energy in a cell of twice the area, eV": 0.0, "higher_forms_without_the_electronic_search": {"HSE06": [{"eV_higher": 0.08, "net_spin_moment_mu_B": 1}], "r²SCAN": [{"eV_higher": 0.15, "net_spin_moment_mu_B": 1}, {"eV_higher": 3.69, "net_spin_moment_mu_B": 3, "new_bonds_angstrom": {"N262–N270": 1.45, "N270–N290": 1.45}, "broken_bonds_angstrom": {"Ga254–N270": 3.4, "N270–Ga279": 2.88, "N270–Ga281": 3.39}}]}}, {"charge": "−1", "formation_energy_eV": {"HSE06": 11.09, "HISS": 11.72, "r²SCAN": 10.29}, "in_HSE06": {"net_spin_moment_mu_B": 2, "atoms": [{"atom": "N290", "bonds_angstrom": {"Ga318": 1.921, "Ga314": 1.924, "Ga310": 1.924}, "bond_angles_degrees": [116.5, 116.5, 116.6], "iao_charge": -0.59, "iao_charge_in_the_clean_stack": -0.91}, {"atom": "N262", "bonds_angstrom": {"Ga287": 1.856, "Ga282": 1.862, "Ga246": 1.87}, "bond_angles_degrees": [110.6, 111.8, 116.0], "iao_charge": -0.9, "iao_charge_in_the_clean_stack": -0.91}, {"atom": "N270", "bonds_angstrom": {"Ga281": 1.922, "Ga279": 1.924, "Ga254": 1.933}, "bond_angles_degrees": [114.5, 114.6, 119.5], "iao_charge": -0.58, "iao_charge_in_the_clean_stack": -0.91}, {"atom": "N266", "bonds_angstrom": {"Ga285": 1.854, "Ga278": 1.864, "Ga250": 1.871}, "bond_angles_degrees": [110.5, 111.9, 116.0], "iao_charge": -0.9, "iao_charge_in_the_clean_stack": -0.91}], "distances_across_the_defect_angstrom": {"N290–N266": 3.43, "N290–N262": 3.43, "N262–N266": 3.44, "N270–N266": 3.52, "N262–N270": 3.52, "N290–N270": 3.56}, "largest_move_of_a_host_atom_angstrom": {"within 5 Å": 0.31, "beyond": 0.02}, "hirshfeld_spins": {"N270": 0.74, "N290": 0.73}, "hyperfine_couplings_MHz": [{"atom": "N290", "isotope": "N-14", "isotropic": 19.2, "principal_values": [0.0, 0.3, 57.4]}, {"atom": "N270", "isotope": "N-14", "isotropic": 18.6, "principal_values": [-0.8, -0.6, 57.1]}, {"atom": "N262", "isotope": "N-14", "isotropic": 4.1, "principal_values": [2.2, 2.4, 7.6]}, {"atom": "N266", "isotope": "N-14", "isotropic": 4.0, "principal_values": [2.2, 2.4, 7.4]}], "localised_orbitals": [{"eV": 0.44, "spin": "down", "filling": 1.0, "share_on_the_near_atoms": 0.74, "largest_shares": {"N266": 0.27, "N262": 0.27, "N290": 0.05, "N270": 0.05}}, {"eV": 0.45, "spin": "up", "filling": 1.0, "share_on_the_near_atoms": 0.71, "largest_shares": {"N262": 0.29, "N266": 0.29}}, {"eV": 0.81, "spin": "up", "filling": 1.0, "share_on_the_near_atoms": 0.77, "largest_shares": {"N262": 0.33, "N266": 0.33}}, {"eV": 1.08, "spin": "down", "filling": 1.0, "share_on_the_near_atoms": 0.79, "largest_shares": {"N262": 0.34, "N266": 0.34}}, {"eV": 2.2, "spin": "down", "filling": 0.0, "share_on_the_near_atoms": 0.82, "largest_shares": {"N290": 0.34, "N270": 0.28, "N262": 0.06, "N266": 0.06}}, {"eV": 2.5, "spin": "down", "filling": 0.0, "share_on_the_near_atoms": 0.82, "largest_shares": {"N270": 0.4, "N290": 0.33}}], "included_correction_for_periodic_images_eV": 0.1, "near_atoms_angstrom": {"N266": [-0.02, -1.97, -0.63], "N262": [1.7, 1.01, -0.63], "N290": [0.0, 0.0, 2.18], "N270": [-1.82, 1.05, -0.69], "Ga250": [0.0, -1.82, -2.49], "Ga246": [1.58, 0.92, -2.49], "Ga278": [1.57, -2.73, -0.02], "Ga282": [3.15, 0.01, -0.02], "Ga314": [0.0, -1.89, 2.53], "Ga310": [1.64, 0.95, 2.53], "Ga254": [-1.57, 0.91, -2.6], "Ga318": [-1.63, 0.94, 2.56], "Ga285": [-1.58, -2.76, -0.01], "Ga287": [1.6, 2.76, -0.01], "Ga281": [-3.22, -0.06, 0.02], "Ga279": [-1.56, 2.82, 0.01], "N226": [0.01, 0.0, -3.23]}}, "change of HSE06's formation energy in a cell of twice the area, eV": -0.01, "higher_forms_without_the_electronic_search": {"r²SCAN": [{"eV_higher": 0.65, "net_spin_moment_mu_B": 0}]}}, {"charge": "−2", "formation_energy_eV": {"HSE06": 12.85, "HISS": 13.9, "r²SCAN": 11.59}, "in_HSE06": {"net_spin_moment_mu_B": 1, "atoms": [{"atom": "N290", "bonds_angstrom": {"Ga318": 1.842, "Ga314": 1.852, "Ga310": 1.852}, "bond_angles_degrees": [114.7, 115.3, 115.4], "iao_charge": -0.91, "iao_charge_in_the_clean_stack": -0.91}, {"atom": "N262", "bonds_angstrom": {"Ga246": 1.848, "Ga287": 1.848, "Ga282": 1.852}, "bond_angles_degrees": [112.7, 113.9, 116.2], "iao_charge": -0.91, "iao_charge_in_the_clean_stack": -0.91}, {"atom": "N270", "bonds_angstrom": {"Ga281": 1.921, "Ga279": 1.924, "Ga254": 1.928}, "bond_angles_degrees": [115.3, 115.5, 119.0], "iao_charge": -0.57, "iao_charge_in_the_clean_stack": -0.91}, {"atom": "N266", "bonds_angstrom": {"Ga285": 1.846, "Ga250": 1.848, "Ga278": 1.854}, "bond_angles_degrees": [112.6, 114.0, 116.0], "iao_charge": -0.91, "iao_charge_in_the_clean_stack": -0.91}], "distances_across_the_defect_angstrom": {"N290–N266": 3.44, "N290–N262": 3.45, "N290–N270": 3.5, "N262–N266": 3.52, "N270–N266": 3.57, "N262–N270": 3.57}, "largest_move_of_a_host_atom_angstrom": {"within 5 Å": 0.32, "beyond": 0.08}, "hirshfeld_spins": {"N270": 0.75}, "hyperfine_couplings_MHz": [{"atom": "N270", "isotope": "N-14", "isotropic": 38.1, "principal_values": [-1.0, -0.9, 116.1]}, {"atom": "Ga254", "isotope": "Ga-69", "isotropic": -104.0, "principal_values": [-109.9, -105.7, -96.5]}, {"atom": "Ga281", "isotope": "Ga-69", "isotropic": -106.7, "principal_values": [-108.0, -107.9, -104.4]}, {"atom": "Ga279", "isotope": "Ga-69", "isotropic": -103.1, "principal_values": [-104.5, -104.1, -100.6]}], "localised_orbitals": [{"eV": 1.33, "spin": "up", "filling": 1.0, "share_on_the_near_atoms": 0.79, "largest_shares": {"N266": 0.35, "N262": 0.31}}, {"eV": 1.35, "spin": "up", "filling": 1.0, "share_on_the_near_atoms": 0.78, "largest_shares": {"N290": 0.42, "N262": 0.15, "N266": 0.12}}, {"eV": 1.4, "spin": "down", "filling": 1.0, "share_on_the_near_atoms": 0.79, "largest_shares": {"N266": 0.36, "N262": 0.32}}, {"eV": 1.42, "spin": "down", "filling": 1.0, "share_on_the_near_atoms": 0.78, "largest_shares": {"N290": 0.44, "N262": 0.15, "N266": 0.11}}, {"eV": 2.72, "spin": "down", "filling": 0.0, "share_on_the_near_atoms": 0.84, "largest_shares": {"N270": 0.69}}], "included_correction_for_periodic_images_eV": 0.39, "near_atoms_angstrom": {"N290": [-0.02, 0.01, 2.12], "N266": [-0.01, -2.02, -0.67], "N262": [1.75, 1.03, -0.67], "N270": [-1.83, 1.06, -0.7], "Ga310": [1.55, 0.91, 2.52], "Ga314": [0.0, -1.8, 2.52], "Ga250": [0.0, -1.83, -2.5], "Ga246": [1.59, 0.92, -2.5], "Ga318": [-1.57, 0.91, 2.56], "Ga278": [1.57, -2.73, -0.01], "Ga282": [3.15, 0.01, -0.01], "Ga254": [-1.56, 0.9, -2.6], "Ga285": [-1.57, -2.76, 0.0], "Ga287": [1.6, 2.74, 0.0], "Ga281": [-3.21, -0.06, 0.04], "Ga279": [-1.56, 2.82, 0.03], "N226": [0.01, 0.0, -3.24]}}, "change of HSE06's formation energy in a cell of twice the area, eV": 0.03, "higher_forms_without_the_electronic_search": {"r²SCAN": [{"eV_higher": 0.03, "net_spin_moment_mu_B": 1}]}}, {"charge": "−3", "formation_energy_eV": {"HSE06": 15.01, "HISS": 16.53, "r²SCAN": 13.28}, "in_HSE06": {"net_spin_moment_mu_B": 0, "atoms": [{"atom": "N290", "bonds_angstrom": {"Ga318": 1.838, "Ga310": 1.839, "Ga314": 1.839}, "bond_angles_degrees": [117.0, 117.2, 117.2], "iao_charge": -0.92, "iao_charge_in_the_clean_stack": -0.91}, {"atom": "N262", "bonds_angstrom": {"Ga282": 1.841, "Ga287": 1.843, "Ga246": 1.844}, "bond_angles_degrees": [113.6, 113.6, 117.6], "iao_charge": -0.92, "iao_charge_in_the_clean_stack": -0.91}, {"atom": "N270", "bonds_angstrom": {"Ga281": 1.841, "Ga279": 1.843, "Ga254": 1.844}, "bond_angles_degrees": [113.6, 113.6, 117.6], "iao_charge": -0.92, "iao_charge_in_the_clean_stack": -0.91}, {"atom": "N266", "bonds_angstrom": {"Ga278": 1.842, "Ga285": 1.842, "Ga250": 1.844}, "bond_angles_degrees": [113.7, 113.7, 117.4], "iao_charge": -0.92, "iao_charge_in_the_clean_stack": -0.91}], "distances_across_the_defect_angstrom": {"N290–N270": 3.52, "N290–N262": 3.52, "N290–N266": 3.52, "N262–N270": 3.54, "N262–N266": 3.55, "N270–N266": 3.55}, "largest_move_of_a_host_atom_angstrom": {"within 5 Å": 0.31, "beyond": 0.12}, "localised_orbitals": [{"eV": 0.96, "spin": "both", "filling": 1.0, "share_on_the_near_atoms": 0.73, "largest_shares": {"N290": 0.16, "N270": 0.16, "N262": 0.15, "N266": 0.15}}, {"eV": 1.71, "spin": "both", "filling": 1.0, "share_on_the_near_atoms": 0.79, "largest_shares": {"N290": 0.3, "N262": 0.2, "N270": 0.18}}, {"eV": 1.74, "spin": "both", "filling": 1.0, "share_on_the_near_atoms": 0.79, "largest_shares": {"N266": 0.4, "N290": 0.17, "N262": 0.08}}, {"eV": 1.81, "spin": "both", "filling": 1.0, "share_on_the_near_atoms": 0.79, "largest_shares": {"N270": 0.3, "N262": 0.25, "N266": 0.11}}], "included_correction_for_periodic_images_eV": 0.87, "near_atoms_angstrom": {"N262": [1.77, 1.03, -0.66], "N270": [-1.77, 1.03, -0.66], "N266": [0.0, -2.05, -0.66], "N290": [0.0, 0.0, 2.2], "Ga250": [0.0, -1.82, -2.49], "Ga246": [1.57, 0.91, -2.49], "Ga254": [-1.57, 0.91, -2.49], "Ga314": [0.0, -1.81, 2.52], "Ga318": [-1.57, 0.91, 2.52], "Ga310": [1.57, 0.91, 2.52], "Ga282": [3.15, 0.01, 0.0], "Ga281": [-3.15, 0.01, 0.0], "Ga285": [-1.57, -2.74, 0.0], "Ga278": [1.57, -2.74, 0.0], "Ga287": [1.58, 2.74, -0.01], "Ga279": [-1.58, 2.74, -0.01], "N226": [0.0, 0.0, -3.24]}}, "change of HSE06's formation energy in a cell of twice the area, eV": 0.02}], "agreement_of_the_functionals": {"formation_energies_of_one_sign": "8 of 8"}, "run_times": ["r²SCAN relaxation in our DFT code, 21 runs (319 to 320 atoms): 90 to 671 s each on 16 vCPUs (AMD EPYC, AMD EPYC 9755, Intel Xeon, Intel Xeon 6975P-C, Intel Xeon Platinum 8375C, Intel Xeon Platinum 8488C).", "search of the defect's forms with the learned potential PET-MAD, 2 runs (319 atoms): 371 to 437 s each on 16 vCPUs (AMD EPYC).", "r²SCAN single point with a search for lower states in our DFT code, 9 runs (319 to 320 atoms): 120 to 833 s each on 32 vCPUs (AMD EPYC, Intel Xeon).", "r²SCAN rough single points on the proposed forms in our DFT code, 4 runs (319 atoms): 239 to 585 s each on 16 vCPUs (Intel Xeon).", "r²SCAN relaxation in our DFT code, 25 runs (319 atoms): 178 to 1,427 s each on 32 vCPUs (AMD EPYC, AMD EPYC 9755, Intel Xeon).", "relaxations with a learned potential, and not DFT, 16 runs (319 atoms): 7 to 18 s each on one shared H100.", "HSE06 relaxation in our DFT code, 13 runs (319 to 320 atoms): 226 to 4,801 s each on 32 vCPUs (AMD EPYC, AMD EPYC 9755, Intel Xeon).", "HSE06 single point with a search for lower states in our DFT code (320 atoms): 52 s on one H200.", "HSE06 single point with a search for lower states in our DFT code, 21 runs (319 atoms): 54 to 457 s each on one H100.", "HISS single point with a search for lower states in our DFT code, 8 runs (319 atoms): 69 to 253 s each on one H100.", "HISS single point with a search for lower states in our DFT code (320 atoms): 78 s on one H200.", "TASK single point with a search for lower states in our DFT code, 8 runs (319 atoms): 15 to 57 s each on one H100.", "TASK single point with a search for lower states in our DFT code (320 atoms): 158 s on 32 vCPUs (AMD EPYC).", "HSE06 relaxation in our DFT code (640 atoms): 900 s on 60 vCPUs (AMD EPYC).", "HSE06 relaxation in our DFT code, 8 runs (639 atoms): 53 to 164 s each on one H100."]}